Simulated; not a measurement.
{"formula": "GaSi64", "space_group": "P-43m", "property": "orbital make-up of the electronic states", "method": {"name": "r²SCAN, with Löwdin's projections of the states", "program": "our DFT code", "known_error": "In our tests on 61 crystals, our DFT code and VASP agreed within 0.05 eV on a centre and 1 point on a share nine times in ten, but another choice of orbitals often changes a share by 10 to 60% of itself, and typically moves a centre by 0.1 eV, or by 0.3 for an early metal's d and 0.7 for a metal's p."}, "notes": ["Our DFT code projects the states on free atoms' orbitals, made orthogonal by Löwdin's method, and our own script averages over energy, so counts and shares are approximate.", "A shell's centre is the mean energy of the middle 80% of its filled states, over all its element's atoms, and its marks are the means around their 10% and 90% points. Its count includes its share of the bonds, so a formally empty shell has one too.", "Energies are from the Fermi level, and states are counted down to −17 eV. A shell may have gaps between its marks, so its centre is a mean and needn't be a level. Weight in a distant band can pull a mark far out, and the centre too.", "Densities of states are of both spins, and are converged to about 5%, except beside narrow peaks and in dips. Those at the Fermi level are averaged over about 0.1 eV, so beside a steep edge they take in its tail."], "structure": {"cell": {"a": 10.92}, "sites": [["Ga", "1a", 0, 0, 0], ["Si", "4e", 0.1314, 0.1314, 0.1314], ["Si", "4e", 0.2556, 0.2556, 0.2556], ["Si", "4e", 0.625, 0.625, 0.625], ["Si", "4e", 0.7498, 0.7498, 0.7498], ["Si", "6f", 0.2545, 0, 0], ["Si", "6g", 0.2503, 0.5, 0.5], ["Si", "12h", 0.2504, 0.5, 0], ["Si", "12i", 0.1261, 0.1261, 0.6238], ["Si", "12i", 0.3763, 0.3763, 0.1246]], "relaxed_in": "r²SCAN", "starting_structure": "a calculated one from the Open Quantum Materials Database"}, "values": {"filled_shells": {"Ga 4s": {"electrons_per_atom": 1.4, "centre_eV": -6.02, "lower_mark_eV": -13.4, "upper_mark_eV": -1.0}, "Ga 4p": {"electrons_per_atom": 1.7, "centre_eV": -8.23, "lower_mark_eV": -12.1, "upper_mark_eV": -3.6}, "Si 3p": {"electrons_per_atom": 2.8, "centre_eV": -4.68, "lower_mark_eV": -9.5, "upper_mark_eV": -2.3}}, "states_at_the_fermi_level_per_eV_per_atom": 0.11, "mean_states_per_eV_per_atom_in_ranges_from_the_fermi_level": {"−1.5 to 0 eV": 0.054, "−0.3 to 0 eV": 0.051, "0 to 0.3 eV": 0.19, "0 to 1.5 eV": 0.41}, "shares_at_the_fermi_level_percent": {"Si 3p": 54, "Ga 4p": 1, "the rest": 44}, "states_at_the_fermi_level_per_eV_per_atom_of_its_element": {"Ga 4s": 0.023, "Ga 4p": 0.1, "Si 3p": 0.059}}, "ground_state": {"method": "r²SCAN", "program": "our DFT code", "energy_above_hull_meV_per_atom": 48, "magnetic_order": "none"}, "notes_on_the_results": {"notes": ["Within 1.5 eV of the Fermi level the density of states, per eV and atom and averaged over about 0.1 eV, is highest (0.67) at the upper end of that range. Unaveraged, it is under 0.002, as in a gap or a very light band, from about −0.95 to −0.25 eV.", "The rest of the states lies in shells that aren't named, such as most elements' outer s, or in no orbital, as between the atoms. At the Fermi level it is so large that the named shells are a poor description.", "The remaining notes are on the crystal's structure and ground state.", "The ground state's Fermi level lies about 0.2 eV above a gap of about 0.7 eV, with 1 electron between them for every 65 atoms."]}, "run_times": {"this_property": ["Our DFT code, r²SCAN single point with density of states (65 atoms, 4×4×4 k-mesh, 6×6×6 k-mesh for the density of states): 2.8 min on 16 vCPUs (AMD EPYC)."]}}